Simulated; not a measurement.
{"formula": "TiO2", "space_group": "I4_1/amd", "property": "a first look at the phonon spectrum and its stability", "method": {"name": "harmonic phonons in a learned potential, starting from the crystal as relaxed in r²SCAN", "program": "the learned potential PET-MAD", "settings": {"potential": "PET-MAD"}, "run_in": "PET-MAD", "by_quantity": ["standard entropy: PET-MAD, harmonic, on a structure that the potential relaxed and DFT didn't, at 298 K", "heat capacity: PET-MAD, harmonic, at constant volume, on a structure that the potential relaxed and DFT didn't, at 298 K", "highest phonon at Γ without LO–TO splitting: PET-MAD, harmonic, on a structure that the potential relaxed and DFT didn't"], "in_general": "The potential, and not DFT, relaxes the crystal. Force constants come from moving each atom in a supercell. A potential has no electric fields or spins, so the LO–TO splitting is missing. In PET-MAD, 14 of 217 non-magnetic crystals known at room temperature have imaginary modes, and nine in ten of the stable ones' entropies lie within 8% of measured ones (CRC Handbook; Robie and Hemingway, 1995). The potential gives the forces, and no DFT is run. Our own scripts relax the crystal, and find the force constants and frequencies at the calculated wavevectors. phonopy interpolates, and the scripts sum over its modes."}, "notes": ["Harmonic phonons in the learned potential PET-MAD, which learned r²SCAN, from moving each atom in a supercell at least 10 Å across. The potential itself relaxed the crystal, to 11.34 Å³ per atom, and every value here is for that structure, which DFT didn't relax. The potential has no electric fields, so a polar insulator's LO–TO splitting is missing, and the top of its spectrum may be too low.", "Dispersion: every mode's frequency in cm⁻¹ along three lines from Γ, in the reciprocal axes of the conventional cell, up to the wave that doubles the primitive cell. A point with * is interpolated."], "structure": {"origin_choice": 2, "cell": {"a": 3.778, "c": 9.583}, "sites": [["Ti", "4a", 0, 0.75, 0.125], ["O", "8e", 0, 0.25, 0.0823]], "relaxed_in": "r²SCAN", "starting_structure": "a measured one from the Crystallography Open Database"}, "values": {"has_no_imaginary_phonon_by_a_learned_potential": true, "lowest_optical_phonon_at_Γ_(negative_if_imaginary)_by_a_learned_potential_in_cm⁻¹": 121, "highest_phonon_at_Γ_without_the_LO_shift_by_a_learned_potential_in_cm⁻¹": 606, "lowest_phonon_among_the_waves_that_double_the_cell_(negative_if_imaginary)_by_a_learned_potential_in_cm⁻¹": 61, "most_imaginary_phonon_(negative_or_0_if_there_is_none)_by_a_learned_potential_in_cm⁻¹": 0, "top_of_the_phonon_spectrum_by_a_learned_potential_in_cm⁻¹": 885, "mean_phonon_frequency_by_a_learned_potential_in_cm⁻¹": 373, "ratio_of_the_lowest_phonon_gap's_upper_edge_to_its_lower_(1_if_there_is_no_gap)_by_a_learned_potential": 1, "zero-point_energy_by_a_learned_potential_in_meV_per_atom": 69.4, "vibrational_entropy_at_298_K_by_a_learned_potential_in_J/(K·mol_of_atoms)": 17.6, "harmonic_heat_capacity_at_298_K_by_a_learned_potential_in_J/(K·mol_of_atoms)": 18.8}, "notes_on_the_results": {"notes": ["Stability: no mode is imaginary at the wavevectors that were calculated, and the interpolation finds none between them, though it can miss a weak instability to a uniform strain.", "At Γ the optical modes are at 121 (×2), 175 (×2), 224 (×2), 360, 370, 411 (×2), 488, 513, 535 and 606 (×2) cm⁻¹. The whole spectrum's top is 885 cm⁻¹.", "On the zone's boundary, where a wave doubles the cell, the lowest mode at each point is 61 cm⁻¹ at q = (0, 0, 1), 96 cm⁻¹ at q = (1/2, 0, 1/2) and 125 cm⁻¹ at q = (1/2, 1/2, 0). The softest has 76% of its kinetic energy on Ti and 24% on O, and moves the atoms mostly perpendicular to c. Ti moves furthest. Here q is in the reciprocal axes of the conventional cell.", "The spectrum has no gap wider than 6 cm⁻¹.", "The mean frequency is 373 cm⁻¹. By element it is 279 for Ti and 421 for O. At 298 K the root-mean-square displacement along one axis, averaged over all directions, is 0.075 Å for Ti and 0.083 Å for O.", "The zero-point energy is 69.4 meV per atom, and the vibrational free energy, with it, is 46 meV per atom at 298 K, −34 at 600 K and −196 at 1000 K. At 298 K the entropy is 17.6 and the heat capacity at constant volume 18.8 J/(K·mol of atoms), which is 75% of 3R. These leave out anharmonicity, thermal expansion and any part of the electrons or spins.", "Along (ζ, 0, 0), ζ = 0: 0 (×3), 121 (×2), 175 (×2), 224 (×2), 360, 370, 411 (×2), 488, 513, 535, 606 (×2); ζ = 1/4*: 84, 96, 153, 174, 186, 226, 241, 300, 307, 384, 416, 437, 443, 472, 501, 617, 663, 692; ζ = 1/2: 96, 133, 146, 207, 235, 273, 277, 287, 319, 363, 383, 406, 470, 489, 515, 599, 722, 765; ζ = 3/4*: 75, 119, 177, 186, 193, 220, 271, 284, 304, 309, 352, 443, 470, 476, 511, 614, 689, 727; ζ = 1: 61 (×2), 139 (×2), 157 (×2), 243 (×2), 271 (×2), 382 (×2), 486 (×2), 607 (×2), 649 (×2).", "Along (ζ, ζ, 0), ζ = 0: as above; ζ = 1/8*: 56, 71, 137, 161, 173, 196, 218, 237, 341, 368, 386, 410, 468, 490, 496, 599, 605, 680; ζ = 1/4: 117, 123, 149, 226, 229, 247, 270, 286, 376, 397, 401, 404, 431, 503, 504, 599, 744, 842; ζ = 3/8*: 127, 136, 167, 190, 272, 311, 321, 342, 377, 378, 389, 443, 469, 498, 535, 586, 756, 871; ζ = 1/2: 125 (×2), 174 (×2), 329 (×2), 351 (×2), 372 (×2), 445 (×2), 473 (×2), 565 (×2), 782 (×2).", "Along (0, 0, ζ), ζ = 0: as above; ζ = 1/4*: 26 (×2), 83, 123 (×2), 173 (×2), 230 (×2), 346, 408 (×2), 473, 509, 533, 574, 607 (×2); ζ = 1/2: 45 (×2), 124, 129 (×2), 166 (×2), 246 (×2), 336, 398 (×2), 477, 505, 573, 607 (×2), 730; ζ = 3/4*: 57 (×2), 136 (×2), 154, 160 (×2), 263 (×2), 316, 387 (×2), 482, 497, 562, 607 (×2), 758; ζ = 1: 61 (×2), 139 (×2), 157 (×2), 243 (×2), 271 (×2), 382 (×2), 486 (×2), 607 (×2), 649 (×2)."]}, "run_times": {"this_calculation": ["The learned potential PET-MAD, relaxation, and finite-displacement phonons in a supercell (192 atoms, 36 displacements): 26 s on 4 vCPUs (Intel Xeon).", "phonopy, phonon spectrum and thermal properties from given force constants (6 atoms): 1 s on 4 vCPUs (Intel Xeon).", "phonopy, phonon dispersion from given force constants (6 atoms): 1 s on 4 vCPUs (Intel Xeon).", "Together these used 1.9 vCPU-minutes."]}}